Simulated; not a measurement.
{"formula": "Ti6RuSb2", "space_group": "P-62m", "property": "a calculation that gave no result", "of": {"calculation": "the spins' linear response", "settings": {"transition": "Néel", "functional": "r2SCAN"}}, "method": {"name": "the spins' linear response, for the crystal as relaxed in r²SCAN", "program": "dft"}, "caution": "The crystal's structure or ground state is in some doubt; see the notes after the results.", "structure": {"cell": {"a": 7.386, "c": 3.407}, "sites": [["Ti", "3f", 0.3959, 0, 0], ["Ti", "3g", 0.7515, 0, 0.5], ["Ru", "1a", 0, 0, 0], ["Sb", "2d", "1/3", "2/3", 0.5]], "relaxed_in": "r²SCAN", "starting_structure": "a calculated one from the Open Quantum Materials Database"}, "ground_state": {"method": "r²SCAN", "program": "dft", "energy_above_hull_meV_per_atom": 92, "magnetic_order": "antiferromagnetic", "kind_of_order_is_decided_in_this_method": false}, "notes_on_the_results": {"notes": ["The calculation in r²SCAN gave no ordering temperature. The response couldn't be completed, as happens where a moment dies on the finer mesh or the state is unstable, so there are no values.", "The remaining notes are on the crystal's structure and ground state.", "The magnetic order is undecided, since the lowest states are too close to rank with confidence. DFT often gives a metal weak moments that the real one lacks, so this one's may not be real."]}, "run_times": {"this_calculation": ["r²SCAN single point (18 atoms, 48 k-points, spin-polarised, light settings): 53 s on 4 vCPUs (AMD EPYC).", "r²SCAN single point with exchange couplings, stopped by an error (18 atoms, 300 k-points, spin-polarised): 11 min on 16 vCPUs (AMD EPYC).", "Together these used 3.0 vCPU-hours."]}}